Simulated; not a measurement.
{"formula": "CsYMgSe3", "space_group": "P2_1/m", "property": "Bader charges", "method": {"name": "r²SCAN+rVV10, with Bader's analysis of the density", "program": "our DFT code", "known_error": "In our tests on over 100 crystals, our DFT code's and VASP's mean charges of an element differed by 0.01 e in the median, and by about 0.3 e at most, in perchlorates, where our DFT code's match a calculation with all the electrons."}, "notes": ["Sites are numbered by element in the order of the structure's list, and are given only where an element's atoms differ by 0.05 e or more.", "A Bader charge is not an oxidation state: in a salt it's usually smaller, and in an alloy it also counts how the atoms share the space.", "Our own script averages the atoms' charges, and gives any maximum of the density on a bond between two like atoms of a non-metal or metalloid to those atoms.", "The remaining notes are on the crystal's structure and ground state.", "The gap in r²SCAN+rVV10 is typically 20 to 30% too narrow, by our tests."], "caution": "The crystal's structure or ground state is in some doubt; see the notes after the results.", "values": {"mean_charges_e": {"Cs": 0.81, "Y": 1.96, "Mg": 1.63, "Se": -1.47}, "charges_of_unlike_sites_e": {"Se1": -1.46, "Se2": -1.34, "Se3": -1.61}, "mean_basin_volumes_Å3": {"Cs": 38.6, "Y": 15.4, "Mg": 6.3, "Se": 41.9}}, "structure": {"cell": {"a": 9.5, "b": 4.25, "c": 10.248, "beta": 110.24}, "sites": [["Cs", "2e", 0.2201, 0.25, 0.2451], ["Y", "2e", 0.6689, 0.25, 0.1305], ["Mg", "2e", 0.0841, 0.25, 0.6134], ["Se", "2e", 0.1231, 0.25, 0.8679], ["Se", "2e", 0.5214, 0.25, 0.8428], ["Se", "2e", 0.8024, 0.25, 0.4509]], "relaxed_in": "r²SCAN+rVV10", "starting_structure": "a calculated one from the Alexandria database"}, "ground_state": {"method": "r²SCAN+rVV10", "program": "our DFT code", "energy_above_hull_meV_per_atom": 32, "magnetic_order": "none"}, "notes_on_the_results": {"notes": ["The basins leave out 4% of the cell, where the density is under 0.001 electrons per bohr³.", "The remaining notes are on the crystal's structure and ground state.", "Another structure of this formula, one from OQMD in space group Cmcm, lies 20 meV per atom below the crystal."]}, "run_times": {"this_property": ["Our DFT code, r²SCAN+rVV10 single point with Bader charges (12 atoms, 120 k-points): 16 s on 16 vCPUs (Intel Xeon)."]}}